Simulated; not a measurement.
{"formula": "Mg", "space_group": "P6_3/mmc", "property": "the elastic constants, and the bulk, shear and Young's moduli", "method": {"name": "small strains, starting from the crystal as relaxed in BLYP", "program": "our DFT code", "run_in": "BLYP", "as_run": ["Our DFT code strained the relaxed crystal, in BLYP."], "in_general": "The cell is strained slightly along each independent direction, its atoms are relaxed, and the elastic constants are read from the stresses, in the ground state's own method and magnetic order. The moduli are Hill's means for a dense polycrystal at 0 K. They say how a perfect crystal gives at first, and nothing of when it yields or breaks. Our DFT code, VASP or ABINIT gives the forces and stresses, and our own scripts fit the constants to them. Outside our DFT code they also relax the atoms, and they correct VASP's stress for its cutoff."}, "notes": ["Our DFT code strained the relaxed crystal, in BLYP."], "values": {"bulk_modulus_in_GPa": 31, "shear_modulus_in_GPa": 14, "Young's_modulus_in_GPa": 37}, "structure": {"cell": {"a": 3.218, "c": 5.231}, "sites": [["Mg", "2c", "1/3", "2/3", 0.25]], "relaxed_in": "BLYP", "starting_structure": "a measured one from the Crystallography Open Database"}, "notes_on_the_results": {"notes": ["Elastic constants in GPa (atoms relaxed under strains of about 2%, x along a and y in the plane of a and b): C₁₁ = 51.9, C₁₂ = 22.1, C₁₃ = 21.5, C₃₃ = 49.3, C₄₄ = 13.5.", "A polycrystal, by Hill's mean: bulk modulus 31.4 GPa, shear modulus 14.2 GPa, Young's modulus 37.1 GPa, Poisson's ratio 0.30."]}, "run_times": {"this_calculation": ["Our DFT code, BLYP relaxation in a fixed cell for the elastic constants, 2 runs (2 atoms, 10,000 k-points, 1 step): 4 s each on 4 vCPUs (AMD EPYC).", "Our DFT code, BLYP relaxation in a fixed cell for the elastic constants, 2 runs (2 atoms, 10,000 k-points): 11 s (3 steps) and 15 s (2 steps) on 16 vCPUs (AMD EPYC).", "Together these used 7.5 vCPU-minutes."]}}